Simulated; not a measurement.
{"material": "amorphous Be₀.₈Al₀.₂O₁.₁ on 4H-SiC", "family": "amorphous insulators on GaN and silicon carbide", "design": {"channel": "4H-SiC", "host": "Be", "guest": "Al", "share": 0.2, "nitrogen": 0}, "what": "one periodic stack of amorphous Be₀.₈Al₀.₂O₁.₁ and 4H-SiC(0001), with two interfaces", "formula": "Al12Be48C120H24O78Si120", "method": "Quenched from the melt with the learned potential PET-MAD, and partly relaxed in r²SCAN with the channel's inner planes held. The barriers use this stack's line-up, HSE06 edges for the channel, and dielectric-dependent PBE0 edges for the vibrating glass. The channel is two mirrored halves, whose backs are capped with hydrogen and face each other across a gap.", "check_against_measurements": {"summary": "Barriers for holes were compared with 18 photoemission values from three groups, mostly of simple oxides on GaN. A change of insulator within one group's values was 0.63 eV off, against 1.03 eV for predicting no change, but among the metal oxides alone it was hardly better than predicting no change. Barriers for electrons failed the same check (1.6 eV off, no better than no change), and oxynitrides, the interface's own dipole and the other properties are unchecked.", "properties": {"barrier for holes": {"bar": "missed, with an error in a change of 0.63 eV, where 0.5 was allowed and predicting no change gives 1.03", "least_change_taken_as_resolved": "0.65 eV"}}, "failed": {"barrier for electrons": "an error in a change of 1.63 eV, against a bar of 0.50 and 1.60 for predicting no change"}}, "known_limit": "Against 12 measured cases on GaN and SiC, ten of this method's conduction edges were within about 0.8 eV, as often high as low. MgO's was about 3 eV too low, and that of an oxide of Al and Ti 1.5 eV too high. So a change in the barrier for electrons between insulators was no better than predicting none.", "caveats": ["By our own rule, a cell is partly crystallised if its cations' strongest Bragg peak is over half a perfect crystal's. Glassy ones have 0.15 to 0.4 of it, and some lie between.", "The hybrid's gaps of these glasses can miss those of real films by about 2 eV either way. Silica's is 9.9 eV against a measured 8.9 (Afanas'ev and Stesmans, 2000), and MgO's barriers on GaN are 2.3 eV for holes and 0.1 for electrons, against a measured 1.2 and 2.8 (Supardan and colleagues, 2019)."], "quench_ps": 15.0, "partly_crystallised": false, "strongest_bragg_peak_of_the_cations": 0.175, "barriers_ev": {"electrons": 2.094, "holes": 2.769}, "r2scan_gap_at_one_k_point_ev": 1.746, "largest_force_left_ev_angstrom": 0.143, "structure_from_learned_potential": {"lattice_angstrom": [[9.228, 5.328, 0.0], [-9.228, 5.328, 0.0], [0.0, 0.0, 43.651]], "sites_fractional": [["Si", 0.0033, 0.5164, 0.6273], ["Si", 0.1706, 0.8418, 0.6294], ["Si", 0.0005, 0.0056, 0.6294], ["Si", 0.1768, 0.3414, 0.6297], ["Si", 0.3284, 0.6723, 0.6298], ["Si", 0.3357, 0.167, 0.6271], ["Si", 0.5004, 0.5003, 0.626], ["Si", 0.6593, 0.8273, 0.6284], ["Si", 0.5093, 0.0013, 0.6304], ["Si", 0.6783, 0.3404, 0.6287], ["Si", 0.8281, 0.6692, 0.6262], ["Si", 0.8394, 0.1731, 0.6278], ["C", 0.1685, 0.676, 0.6128], ["C", 0.34, 0.0029, 0.6147], ["C", 0.1683, 0.1703, 0.6138], ["C", 0.3356, 0.5067, 0.6138], ["C", 0.4988, 0.8339, 0.614], ["C", 0.5047, 0.3337, 0.6139], ["C", 0.6642, 0.6685, 0.6119], ["C", 0.8309, 0.0003, 0.6151], ["C", 0.6714, 0.1708, 0.6145], ["C", 0.8347, 0.5058, 0.6119], ["C", 0.0008, 0.8383, 0.615], ["C", 0.0067, 0.3429, 0.6154], ["Si", 0.1672, 0.6686, 0.5701], ["Si", 0.3347, 1.0, 0.5708], ["Si", 0.1666, 0.1673, 0.5705], ["Si", 0.3333, 0.5015, 0.5705], ["Si", 0.4994, 0.8331, 0.5707], ["Si", 0.5011, 0.333, 0.5703], ["Si", 0.6659, 0.6672, 0.5694], ["Si", 0.8325, 0.9998, 0.5708], ["Si", 0.667, 0.1671, 0.5707], ["Si", 0.8333, 0.5007, 0.5696], ["Si", 0.0006, 0.8344, 0.5708], ["Si", 0.0017, 0.3354, 0.5709], ["C", 0.1667, 0.5, 0.5558], ["C", 0.3333, 0.8333, 0.5558], ["C", 0.1667, 1.0, 0.5558], ["C", 0.3333, 0.3333, 0.5558], ["C", 0.5, 0.6667, 0.5558], ["C", 0.5, 0.1667, 0.5558], ["C", 0.6667, 0.5, 0.5558], ["C", 0.8333, 0.8333, 0.5558], ["C", 0.6667, 1.0, 0.5558], ["C", 0.8333, 0.3333, 0.5558], ["C", 0.0, 0.6667, 0.5558], ["C", 0.0, 0.1667, 0.5558], ["Si", 0.1667, 0.5, 0.5124], ["Si", 0.3333, 0.8333, 0.5124], ["Si", 0.1667, 1.0, 0.5124], ["Si", 0.3333, 0.3333, 0.5124], ["Si", 0.5, 0.6667, 0.5124], ["Si", 0.5, 0.1667, 0.5124], ["Si", 0.6667, 0.5, 0.5124], ["Si", 0.8333, 0.8333, 0.5124], ["Si", 0.6667, 1.0, 0.5124], ["Si", 0.8333, 0.3333, 0.5124], ["Si", 0.0, 0.6667, 0.5124], ["Si", 0.0, 0.1667, 0.5124], ["C", 0.1667, 0.6667, 0.498], ["C", 0.3333, 0.0, 0.498], ["C", 0.1667, 0.1667, 0.498], ["C", 0.3333, 0.5, 0.498], ["C", 0.5, 0.8333, 0.498], ["C", 0.5, 0.3333, 0.498], ["C", 0.6667, 0.6667, 0.498], ["C", 0.8333, 0.0, 0.498], ["C", 0.6667, 0.1667, 0.498], ["C", 0.8333, 0.5, 0.498], ["C", 0.0, 0.8333, 0.498], ["C", 0.0, 0.3333, 0.498], ["Si", 0.1667, 0.6667, 0.4547], ["Si", 0.3333, 0.0, 0.4547], ["Si", 0.1667, 0.1667, 0.4547], ["Si", 0.3333, 0.5, 0.4547], ["Si", 0.5, 0.8333, 0.4547], ["Si", 0.5, 0.3333, 0.4547], ["Si", 0.6667, 0.6667, 0.4547], ["Si", 0.8333, 0.0, 0.4547], ["Si", 0.6667, 0.1667, 0.4547], ["Si", 0.8333, 0.5, 0.4547], ["Si", 0.0, 0.8333, 0.4547], ["Si", 0.0, 0.3333, 0.4547], ["C", 1.0, 0.5, 0.4405], ["C", 0.1667, 0.8333, 0.4405], ["C", 0.0, 0.0, 0.4405], ["C", 0.1667, 0.3333, 0.4405], ["C", 0.3333, 0.6667, 0.4405], ["C", 0.3333, 0.1667, 0.4405], ["C", 0.5, 0.5, 0.4405], ["C", 0.6667, 0.8333, 0.4405], ["C", 0.5, 1.0, 0.4405], ["C", 0.6667, 0.3333, 0.4405], ["C", 0.8333, 0.6667, 0.4405], ["C", 0.8333, 0.1667, 0.4405], ["Si", 1.0, 0.5, 0.3971], ["Si", 0.1667, 0.8333, 0.3971], ["Si", 0.0, 0.0, 0.3971], ["Si", 0.1667, 0.3333, 0.3971], ["Si", 0.3333, 0.6667, 0.3971], ["Si", 0.3333, 0.1667, 0.3971], ["Si", 0.5, 0.5, 0.3971], ["Si", 0.6667, 0.8333, 0.3971], ["Si", 0.5, 1.0, 0.3971], ["Si", 0.6667, 0.3333, 0.3971], ["Si", 0.8333, 0.6667, 0.3971], ["Si", 0.8333, 0.1667, 0.3971], ["C", 0.1667, 0.6667, 0.3826], ["C", 0.3333, 0.0, 0.3826], ["C", 0.1667, 0.1667, 0.3826], ["C", 0.3333, 0.5, 0.3826], ["C", 0.5, 0.8333, 0.3826], ["C", 0.5, 0.3333, 0.3826], ["C", 0.6667, 0.6667, 0.3826], ["C", 0.8333, 0.0, 0.3826], ["C", 0.6667, 0.1667, 0.3826], ["C", 0.8333, 0.5, 0.3826], ["C", 0.0, 0.8333, 0.3826], ["C", 0.0, 0.3333, 0.3826], ["H", 0.1667, 0.6667, 0.3581], ["H", 0.3333, 0.0, 0.3581], ["H", 0.1667, 0.1667, 0.3581], ["H", 0.3333, 0.5, 0.3581], ["H", 0.5, 0.8333, 0.3581], ["H", 0.5, 0.3333, 0.3581], ["H", 0.6667, 0.6667, 0.3581], ["H", 0.8333, 0.0, 0.3581], ["H", 0.6667, 0.1667, 0.3581], ["H", 0.8333, 0.5, 0.3581], ["H", 0.0, 0.8333, 0.3581], ["H", 0.0, 0.3333, 0.3581], ["Si", 0.0043, 0.5027, 0.0003], ["Si", 0.1636, 0.8348, 0.0021], ["Si", 0.9919, 0.9904, 0.9992], ["Si", 0.1612, 0.3314, 0.0015], ["Si", 0.3314, 0.6754, 0.0002], ["Si", 0.3231, 0.1617, 0.0011], ["Si", 0.4999, 0.4998, 0.9983], ["Si", 0.6576, 0.83, 0.9994], ["Si", 0.4988, 0.9991, 0.0021], ["Si", 0.6636, 0.3332, 0.0022], ["Si", 0.8277, 0.6628, 0.0004], ["Si", 0.8294, 0.1687, 0.9992], ["C", 0.165, 0.6694, 0.0156], ["C", 0.3315, 0.0008, 0.015], ["C", 0.1579, 0.1625, 0.0147], ["C", 0.332, 0.5026, 0.0122], ["C", 0.4972, 0.8337, 0.0161], ["C", 0.4936, 0.331, 0.0141], ["C", 0.6631, 0.6653, 0.0142], ["C", 0.8293, 0.999, 0.0123], ["C", 0.6644, 0.1674, 0.0154], ["C", 0.8333, 0.4997, 0.014], ["C", 0.9943, 0.8292, 0.0151], ["C", 0.9967, 0.3329, 0.0146], ["Si", 0.1666, 0.6672, 0.0583], ["Si", 0.3333, 0.0004, 0.0582], ["Si", 0.1645, 0.1656, 0.058], ["Si", 0.3339, 0.5011, 0.057], ["Si", 0.4996, 0.8331, 0.0584], ["Si", 0.4986, 0.333, 0.0577], ["Si", 0.6658, 0.6664, 0.0575], ["Si", 0.8328, 0.9999, 0.0569], ["Si", 0.6666, 0.1668, 0.0583], ["Si", 0.8338, 0.5003, 0.0577], ["Si", 0.9986, 0.8324, 0.0581], ["Si", 0.9991, 0.333, 0.0578], ["C", 0.1667, 0.5, 0.072], ["C", 0.3333, 0.8333, 0.072], ["C", 0.1667, 1.0, 0.072], ["C", 0.3333, 0.3333, 0.072], ["C", 0.5, 0.6667, 0.072], ["C", 0.5, 0.1667, 0.072], ["C", 0.6667, 0.5, 0.072], ["C", 0.8333, 0.8333, 0.072], ["C", 0.6667, 1.0, 0.072], ["C", 0.8333, 0.3333, 0.072], ["C", 0.0, 0.6667, 0.072], ["C", 0.0, 0.1667, 0.072], ["Si", 0.1667, 0.5, 0.1154], ["Si", 0.3333, 0.8333, 0.1154], ["Si", 0.1667, 1.0, 0.1154], ["Si", 0.3333, 0.3333, 0.1154], ["Si", 0.5, 0.6667, 0.1154], ["Si", 0.5, 0.1667, 0.1154], ["Si", 0.6667, 0.5, 0.1154], ["Si", 0.8333, 0.8333, 0.1154], ["Si", 0.6667, 1.0, 0.1154], ["Si", 0.8333, 0.3333, 0.1154], ["Si", 0.0, 0.6667, 0.1154], ["Si", 0.0, 0.1667, 0.1154], ["C", 0.1667, 0.6667, 0.1298], ["C", 0.3333, 0.0, 0.1298], ["C", 0.1667, 0.1667, 0.1298], ["C", 0.3333, 0.5, 0.1298], ["C", 0.5, 0.8333, 0.1298], ["C", 0.5, 0.3333, 0.1298], ["C", 0.6667, 0.6667, 0.1298], ["C", 0.8333, 0.0, 0.1298], ["C", 0.6667, 0.1667, 0.1298], ["C", 0.8333, 0.5, 0.1298], ["C", 0.0, 0.8333, 0.1298], ["C", 0.0, 0.3333, 0.1298], ["Si", 0.1667, 0.6667, 0.1731], ["Si", 0.3333, 0.0, 0.1731], ["Si", 0.1667, 0.1667, 0.1731], ["Si", 0.3333, 0.5, 0.1731], ["Si", 0.5, 0.8333, 0.1731], ["Si", 0.5, 0.3333, 0.1731], ["Si", 0.6667, 0.6667, 0.1731], ["Si", 0.8333, 0.0, 0.1731], ["Si", 0.6667, 0.1667, 0.1731], ["Si", 0.8333, 0.5, 0.1731], ["Si", 0.0, 0.8333, 0.1731], ["Si", 0.0, 0.3333, 0.1731], ["C", 1.0, 0.5, 0.1873], ["C", 0.1667, 0.8333, 0.1873], ["C", 0.0, 0.0, 0.1873], ["C", 0.1667, 0.3333, 0.1873], ["C", 0.3333, 0.6667, 0.1873], ["C", 0.3333, 0.1667, 0.1873], ["C", 0.5, 0.5, 0.1873], ["C", 0.6667, 0.8333, 0.1873], ["C", 0.5, 1.0, 0.1873], ["C", 0.6667, 0.3333, 0.1873], ["C", 0.8333, 0.6667, 0.1873], ["C", 0.8333, 0.1667, 0.1873], ["Si", 1.0, 0.5, 0.2307], ["Si", 0.1667, 0.8333, 0.2307], ["Si", 0.0, 0.0, 0.2307], ["Si", 0.1667, 0.3333, 0.2307], ["Si", 0.3333, 0.6667, 0.2307], ["Si", 0.3333, 0.1667, 0.2307], ["Si", 0.5, 0.5, 0.2307], ["Si", 0.6667, 0.8333, 0.2307], ["Si", 0.5, 1.0, 0.2307], ["Si", 0.6667, 0.3333, 0.2307], ["Si", 0.8333, 0.6667, 0.2307], ["Si", 0.8333, 0.1667, 0.2307], ["C", 0.1667, 0.6667, 0.2452], ["C", 0.3333, 0.0, 0.2452], ["C", 0.1667, 0.1667, 0.2452], ["C", 0.3333, 0.5, 0.2452], ["C", 0.5, 0.8333, 0.2452], ["C", 0.5, 0.3333, 0.2452], ["C", 0.6667, 0.6667, 0.2452], ["C", 0.8333, 0.0, 0.2452], ["C", 0.6667, 0.1667, 0.2452], ["C", 0.8333, 0.5, 0.2452], ["C", 0.0, 0.8333, 0.2452], ["C", 0.0, 0.3333, 0.2452], ["H", 0.1667, 0.6667, 0.2697], ["H", 0.3333, 0.0, 0.2697], ["H", 0.1667, 0.1667, 0.2697], ["H", 0.3333, 0.5, 0.2697], ["H", 0.5, 0.8333, 0.2697], ["H", 0.5, 0.3333, 0.2697], ["H", 0.6667, 0.6667, 0.2697], ["H", 0.8333, 0.0, 0.2697], ["H", 0.6667, 0.1667, 0.2697], ["H", 0.8333, 0.5, 0.2697], ["H", 0.0, 0.8333, 0.2697], ["H", 0.0, 0.3333, 0.2697], ["Be", 0.188, 0.2271, 0.807], ["O", 0.8993, 0.4713, 0.7614], ["O", 0.7987, 0.6277, 0.8581], ["Be", 0.9994, 0.9364, 0.8939], ["Be", 0.2403, 0.1964, 0.7288], ["O", 0.0002, 0.0191, 0.667], ["O", 0.7641, 0.1735, 0.8138], ["Al", 0.6663, 0.2678, 0.8203], ["O", 0.967, 0.2621, 0.7681], ["Be", 0.3141, 0.526, 0.8284], ["O", 0.4256, 0.6899, 0.8238], ["Be", 0.8757, 0.7984, 0.9437], ["Al", 0.8406, 0.2966, 0.7484], ["O", 0.2174, 0.4957, 0.8567], ["O", 0.1395, 0.6516, 0.7167], ["O", 0.8566, 0.1882, 0.6661], ["Al", 0.9732, 0.6631, 0.8481], ["O", 0.0437, 0.5163, 0.9636], ["O", 0.1669, 0.2406, 0.8759], ["Be", 0.7477, 0.931, 0.8613], ["O", 0.8601, 0.582, 0.7124], ["Be", 0.2308, 0.3843, 0.7032], ["Be", 0.222, 0.014, 0.684], ["Be", 0.4628, 0.5041, 0.7275], ["O", 0.6357, 0.7921, 0.6664], ["O", 0.0198, 0.1519, 0.819], ["Be", 0.2756, 0.2017, 0.8903], ["O", 0.5016, 0.4869, 0.6635], ["Al", 0.2538, 0.4249, 0.8908], ["Be", 0.3775, 0.174, 0.8368], ["O", 0.6766, 0.1265, 0.7476], ["O", 0.2246, 0.1108, 0.824], ["Be", 0.257, 0.892, 0.8461], ["O", 0.5162, 0.0024, 0.9644], ["O", 0.7053, 0.8997, 0.8257], ["O", 0.5393, 0.9966, 0.6671], ["Be", 0.4997, 0.8328, 0.9485], ["Be", 0.1001, 0.4266, 0.9459], ["Al", 0.9386, 0.109, 0.6911], ["Be", 0.5063, 0.9864, 0.7514], ["Al", 0.6536, 0.1714, 0.9484], ["O", 0.5013, 0.8395, 0.9126], ["O", 0.7899, 0.9946, 0.7764], ["O", 0.9397, 0.9928, 0.8662], ["Be", 0.8046, 0.8984, 0.8001], ["Al", 0.3042, 0.6799, 0.7325], ["O", 0.9284, 0.8689, 0.8045], ["Be", 0.3943, 0.7777, 0.7996], ["Be", 0.9068, 0.1712, 0.7977], ["O", 0.4153, 0.2329, 0.8706], ["Al", 0.5256, 0.9866, 0.8901], ["O", 0.3184, 0.5285, 0.7232], ["O", 0.3287, 0.1664, 0.6651], ["O", 0.0903, 0.8354, 0.7629], ["O", 0.2806, 0.1429, 0.9638], ["Be", 0.1994, 0.7298, 0.9476], ["Be", 0.7067, 0.5606, 0.8289], ["Be", 0.747, 0.027, 0.7448], ["Al", 0.1512, 0.7428, 0.7861], ["O", 0.8105, 0.65, 0.9621], ["O", 0.5178, 0.4869, 0.961], ["O", 0.7722, 0.9951, 0.7115], ["O", 0.8155, 0.1851, 0.9622], ["Be", 0.373, 0.3305, 0.677], ["O", 0.2999, 0.6799, 0.6662], ["Be", 0.5249, 0.7217, 0.8965], ["O", 0.4346, 0.5602, 0.9026], ["Be", 0.2087, 0.8847, 0.8959], ["O", 0.9459, 0.2736, 0.8628], ["O", 0.2984, 0.3945, 0.8107], ["Be", 0.6401, 0.6339, 0.6791], ["Be", 0.7642, 0.7141, 0.8822], ["O", 0.2094, 0.3469, 0.6667], ["Be", 0.4762, 0.4612, 0.9217], ["O", 0.902, 0.3599, 0.7117], ["O", 0.0829, 0.2242, 0.7168], ["Be", 0.0225, 0.1833, 0.8576], ["Be", 0.4118, 0.0065, 0.7947], ["Al", 0.0435, 0.9875, 0.8327], ["O", 0.58, 0.1531, 0.912], ["O", 0.1685, 0.8467, 0.9643], ["O", 0.0952, 0.8531, 0.8564], ["O", 0.1725, 0.7407, 0.9135], ["O", 0.4891, 0.4919, 0.7633], ["O", 0.0007, 0.5579, 0.6639], ["Be", 0.9661, 0.5346, 0.7252], ["Be", 0.2524, 0.2625, 0.9488], ["O", 0.6904, 0.0368, 0.8718], ["Be", 0.8248, 0.3059, 0.6817], ["O", 0.6995, 0.2897, 0.8604], ["O", 0.8729, 0.7991, 0.909], ["O", 0.3335, 0.7145, 0.9631], ["O", 0.3229, 0.3138, 0.9185], ["Be", 0.6649, 0.4817, 0.948], ["O", 0.7916, 0.6475, 0.6629], ["O", 0.3711, 0.0044, 0.7598], ["Be", 0.1144, 0.5929, 0.8987], ["O", 0.9897, 0.6434, 0.8082], ["O", 0.6297, 0.6297, 0.8144], ["O", 0.5186, 0.9356, 0.7891], ["O", 0.1378, 0.4685, 0.9131], ["O", 0.2076, 0.0423, 0.7182], ["O", 0.6643, 0.3349, 0.9639], ["O", 0.1594, 0.9979, 0.91], ["Be", 0.6273, 0.5866, 0.7804], ["O", 0.3594, 0.3361, 0.712], ["O", 0.3527, 0.9407, 0.8749], ["O", 0.1793, 0.8585, 0.6676], ["O", 0.6295, 0.8195, 0.963], ["O", 0.7187, 0.4443, 0.8088], ["O", 0.6245, 0.6134, 0.7142], ["O", 0.7273, 0.361, 0.6659], ["O", 0.9917, 0.9535, 0.9614], ["Al", 0.5902, 0.8997, 0.6924], ["Be", 0.8485, 0.5377, 0.7854], ["Be", 0.3457, 0.3937, 0.7778], ["Be", 0.7819, 0.1956, 0.8588], ["Al", 0.5856, 0.2976, 0.8888], ["Be", 0.9394, 0.789, 0.7759], ["O", 0.4812, 0.15, 0.8161], ["O", 0.1591, 0.3276, 0.963], ["Be", 0.052, 0.4339, 0.8595], ["Be", 0.673, 0.0011, 0.8022], ["Be", 0.2236, 0.9602, 0.7454], ["O", 0.652, 0.7631, 0.8734], ["Be", 0.5841, 0.7307, 0.8309], ["Be", 0.1558, 0.9841, 0.9474], ["Be", 0.1588, 0.6803, 0.6808], ["O", 0.2143, 0.2409, 0.7655], ["O", 0.7894, 0.6518, 0.766], ["O", 0.282, 0.8591, 0.814], ["O", 0.4755, 0.8516, 0.7259], ["Be", 0.7577, 0.6165, 0.729], ["O", 0.0212, 0.5566, 0.8693], ["Be", 0.0839, 0.2504, 0.7515], ["O", 0.2724, 0.6878, 0.7732], ["O", 0.619, 0.4455, 0.9132], ["Be", 0.8462, 0.5473, 0.6783]]}, "structure_after_r2scan": {"lattice_angstrom": [[9.228, 5.328, 0.0], [-9.228, 5.328, 0.0], [0.0, 0.0, 43.651]], "sites_fractional": [["Si", 0.0034, 0.5127, 0.6266], ["Si", 0.1708, 0.8395, 0.6289], ["Si", 0.001, 0.0035, 0.6289], ["Si", 0.1726, 0.3392, 0.6297], ["Si", 0.329, 0.6696, 0.6293], ["Si", 0.3364, 0.1657, 0.6266], ["Si", 0.5001, 0.4968, 0.626], ["Si", 0.6597, 0.8248, 0.6277], ["Si", 0.5094, 0.999, 0.6297], ["Si", 0.6789, 0.3377, 0.6281], ["Si", 0.8294, 0.6673, 0.626], ["Si", 0.8392, 0.1707, 0.627], ["C", 0.1689, 0.6736, 0.6125], ["C", 0.34, 0.0013, 0.6143], ["C", 0.1689, 0.1693, 0.6139], ["C", 0.3354, 0.5038, 0.6141], ["C", 0.499, 0.8316, 0.6136], ["C", 0.5052, 0.3318, 0.6136], ["C", 0.6644, 0.6654, 0.6119], ["C", 0.8311, 0.9981, 0.6147], ["C", 0.671, 0.1684, 0.614], ["C", 0.8351, 0.5041, 0.6117], ["C", 0.001, 0.8363, 0.6147], ["C", 0.0051, 0.3404, 0.6143], ["Si", 0.1672, 0.6682, 0.57], ["Si", 0.3348, 0.9996, 0.5707], ["Si", 0.1668, 0.1672, 0.5706], ["Si", 0.3333, 0.501, 0.5707], ["Si", 0.4993, 0.8327, 0.5705], ["Si", 0.5013, 0.3327, 0.5702], ["Si", 0.6658, 0.6665, 0.5694], ["Si", 0.8325, 0.9992, 0.5707], ["Si", 0.6669, 0.1668, 0.5705], ["Si", 0.8334, 0.5004, 0.5695], ["Si", 0.0005, 0.8339, 0.5707], ["Si", 0.0014, 0.3351, 0.5706], ["C", 0.1667, 0.5, 0.5558], ["C", 0.3333, 0.8333, 0.5558], ["C", 0.1667, 1.0, 0.5558], ["C", 0.3333, 0.3333, 0.5558], ["C", 0.5, 0.6667, 0.5558], ["C", 0.5, 0.1667, 0.5558], ["C", 0.6667, 0.5, 0.5558], ["C", 0.8333, 0.8333, 0.5558], ["C", 0.6667, 1.0, 0.5558], ["C", 0.8333, 0.3333, 0.5558], ["C", 0.0, 0.6667, 0.5558], ["C", 0.0, 0.1667, 0.5558], ["Si", 0.1667, 0.5, 0.5124], ["Si", 0.3333, 0.8333, 0.5124], ["Si", 0.1667, 1.0, 0.5124], ["Si", 0.3333, 0.3333, 0.5124], ["Si", 0.5, 0.6667, 0.5124], ["Si", 0.5, 0.1667, 0.5124], ["Si", 0.6667, 0.5, 0.5124], ["Si", 0.8333, 0.8333, 0.5124], ["Si", 0.6667, 1.0, 0.5124], ["Si", 0.8333, 0.3333, 0.5124], ["Si", 0.0, 0.6667, 0.5124], ["Si", 0.0, 0.1667, 0.5124], ["C", 0.1667, 0.6667, 0.498], ["C", 0.3333, 0.0, 0.498], ["C", 0.1667, 0.1667, 0.498], ["C", 0.3333, 0.5, 0.498], ["C", 0.5, 0.8333, 0.498], ["C", 0.5, 0.3333, 0.498], ["C", 0.6667, 0.6667, 0.498], ["C", 0.8333, 0.0, 0.498], ["C", 0.6667, 0.1667, 0.498], ["C", 0.8333, 0.5, 0.498], ["C", 0.0, 0.8333, 0.498], ["C", 0.0, 0.3333, 0.498], ["Si", 0.1667, 0.6667, 0.4547], ["Si", 0.3333, 0.0, 0.4547], ["Si", 0.1667, 0.1667, 0.4547], ["Si", 0.3333, 0.5, 0.4547], ["Si", 0.5, 0.8333, 0.4547], ["Si", 0.5, 0.3333, 0.4547], ["Si", 0.6667, 0.6667, 0.4547], ["Si", 0.8333, 0.0, 0.4547], ["Si", 0.6667, 0.1667, 0.4547], ["Si", 0.8333, 0.5, 0.4547], ["Si", 0.0, 0.8333, 0.4547], ["Si", 0.0, 0.3333, 0.4547], ["C", 1.0, 0.5, 0.4405], ["C", 0.1667, 0.8333, 0.4405], ["C", 0.0, 0.0, 0.4405], ["C", 0.1667, 0.3333, 0.4405], ["C", 0.3333, 0.6667, 0.4405], ["C", 0.3333, 0.1667, 0.4405], ["C", 0.5, 0.5, 0.4405], ["C", 0.6667, 0.8333, 0.4405], ["C", 0.5, 1.0, 0.4405], ["C", 0.6667, 0.3333, 0.4405], ["C", 0.8333, 0.6667, 0.4405], ["C", 0.8333, 0.1667, 0.4405], ["Si", 1.0, 0.5, 0.3971], ["Si", 0.1667, 0.8333, 0.3971], ["Si", 0.0, 0.0, 0.3971], ["Si", 0.1667, 0.3333, 0.3971], ["Si", 0.3333, 0.6667, 0.3971], ["Si", 0.3333, 0.1667, 0.3971], ["Si", 0.5, 0.5, 0.3971], ["Si", 0.6667, 0.8333, 0.3971], ["Si", 0.5, 1.0, 0.3971], ["Si", 0.6667, 0.3333, 0.3971], ["Si", 0.8333, 0.6667, 0.3971], ["Si", 0.8333, 0.1667, 0.3971], ["C", 0.1667, 0.6667, 0.3826], ["C", 0.3333, 0.0, 0.3826], ["C", 0.1667, 0.1667, 0.3826], ["C", 0.3333, 0.5, 0.3826], ["C", 0.5, 0.8333, 0.3826], ["C", 0.5, 0.3333, 0.3826], ["C", 0.6667, 0.6667, 0.3826], ["C", 0.8333, 0.0, 0.3826], ["C", 0.6667, 0.1667, 0.3826], ["C", 0.8333, 0.5, 0.3826], ["C", 0.0, 0.8333, 0.3826], ["C", 0.0, 0.3333, 0.3826], ["H", 0.1667, 0.6667, 0.3581], ["H", 0.3333, 0.0, 0.3581], ["H", 0.1667, 0.1667, 0.3581], ["H", 0.3333, 0.5, 0.3581], ["H", 0.5, 0.8333, 0.3581], ["H", 0.5, 0.3333, 0.3581], ["H", 0.6667, 0.6667, 0.3581], ["H", 0.8333, 0.0, 0.3581], ["H", 0.6667, 0.1667, 0.3581], ["H", 0.8333, 0.5, 0.3581], ["H", 0.0, 0.8333, 0.3581], ["H", 0.0, 0.3333, 0.3581], ["Si", 0.005, 0.5008, 0.9997], ["Si", 0.1644, 0.8332, 0.0016], ["Si", 0.9929, 0.9889, 0.9987], ["Si", 0.1624, 0.3301, 0.0011], ["Si", 0.3321, 0.6731, 0.9998], ["Si", 0.3245, 0.1601, 0.0009], ["Si", 0.5009, 0.4981, 0.998], ["Si", 0.6584, 0.8281, 0.9991], ["Si", 0.499, 0.9969, 0.0018], ["Si", 0.6643, 0.3313, 0.0019], ["Si", 0.8282, 0.6609, 0.0001], ["Si", 0.8304, 0.1667, 0.9988], ["C", 0.1655, 0.6677, 0.0152], ["C", 0.3321, 0.9991, 0.0148], ["C", 0.1589, 0.1612, 0.0144], ["C", 0.3329, 0.5011, 0.0121], ["C", 0.4977, 0.8319, 0.0159], ["C", 0.4947, 0.3295, 0.0139], ["C", 0.6639, 0.6639, 0.0141], ["C", 0.8301, 0.9973, 0.0121], ["C", 0.6649, 0.1655, 0.0152], ["C", 0.8339, 0.4978, 0.0138], ["C", 0.9953, 0.8278, 0.0148], ["C", 0.9977, 0.3313, 0.0143], ["Si", 0.1665, 0.6669, 0.058], ["Si", 0.3335, 0.0, 0.058], ["Si", 0.1645, 0.1652, 0.0577], ["Si", 0.3341, 0.501, 0.0569], ["Si", 0.4995, 0.8328, 0.0582], ["Si", 0.4987, 0.3326, 0.0576], ["Si", 0.6659, 0.6661, 0.0573], ["Si", 0.833, 0.9996, 0.0567], ["Si", 0.6665, 0.1664, 0.0581], ["Si", 0.8341, 0.5001, 0.0576], ["Si", 0.9986, 0.8321, 0.0578], ["Si", 0.9992, 0.3327, 0.0576], ["C", 0.1667, 0.5, 0.072], ["C", 0.3333, 0.8333, 0.072], ["C", 0.1667, 1.0, 0.072], ["C", 0.3333, 0.3333, 0.072], ["C", 0.5, 0.6667, 0.072], ["C", 0.5, 0.1667, 0.072], ["C", 0.6667, 0.5, 0.072], ["C", 0.8333, 0.8333, 0.072], ["C", 0.6667, 1.0, 0.072], ["C", 0.8333, 0.3333, 0.072], ["C", 0.0, 0.6667, 0.072], ["C", 0.0, 0.1667, 0.072], ["Si", 0.1667, 0.5, 0.1154], ["Si", 0.3333, 0.8333, 0.1154], ["Si", 0.1667, 1.0, 0.1154], ["Si", 0.3333, 0.3333, 0.1154], ["Si", 0.5, 0.6667, 0.1154], ["Si", 0.5, 0.1667, 0.1154], ["Si", 0.6667, 0.5, 0.1154], ["Si", 0.8333, 0.8333, 0.1154], ["Si", 0.6667, 1.0, 0.1154], ["Si", 0.8333, 0.3333, 0.1154], ["Si", 0.0, 0.6667, 0.1154], ["Si", 0.0, 0.1667, 0.1154], ["C", 0.1667, 0.6667, 0.1298], ["C", 0.3333, 0.0, 0.1298], ["C", 0.1667, 0.1667, 0.1298], ["C", 0.3333, 0.5, 0.1298], ["C", 0.5, 0.8333, 0.1298], ["C", 0.5, 0.3333, 0.1298], ["C", 0.6667, 0.6667, 0.1298], ["C", 0.8333, 0.0, 0.1298], ["C", 0.6667, 0.1667, 0.1298], ["C", 0.8333, 0.5, 0.1298], ["C", 0.0, 0.8333, 0.1298], ["C", 0.0, 0.3333, 0.1298], ["Si", 0.1667, 0.6667, 0.1731], ["Si", 0.3333, 0.0, 0.1731], ["Si", 0.1667, 0.1667, 0.1731], ["Si", 0.3333, 0.5, 0.1731], ["Si", 0.5, 0.8333, 0.1731], ["Si", 0.5, 0.3333, 0.1731], ["Si", 0.6667, 0.6667, 0.1731], ["Si", 0.8333, 0.0, 0.1731], ["Si", 0.6667, 0.1667, 0.1731], ["Si", 0.8333, 0.5, 0.1731], ["Si", 0.0, 0.8333, 0.1731], ["Si", 0.0, 0.3333, 0.1731], ["C", 1.0, 0.5, 0.1873], ["C", 0.1667, 0.8333, 0.1873], ["C", 0.0, 0.0, 0.1873], ["C", 0.1667, 0.3333, 0.1873], ["C", 0.3333, 0.6667, 0.1873], ["C", 0.3333, 0.1667, 0.1873], ["C", 0.5, 0.5, 0.1873], ["C", 0.6667, 0.8333, 0.1873], ["C", 0.5, 1.0, 0.1873], ["C", 0.6667, 0.3333, 0.1873], ["C", 0.8333, 0.6667, 0.1873], ["C", 0.8333, 0.1667, 0.1873], ["Si", 1.0, 0.5, 0.2307], ["Si", 0.1667, 0.8333, 0.2307], ["Si", 0.0, 0.0, 0.2307], ["Si", 0.1667, 0.3333, 0.2307], ["Si", 0.3333, 0.6667, 0.2307], ["Si", 0.3333, 0.1667, 0.2307], ["Si", 0.5, 0.5, 0.2307], ["Si", 0.6667, 0.8333, 0.2307], ["Si", 0.5, 1.0, 0.2307], ["Si", 0.6667, 0.3333, 0.2307], ["Si", 0.8333, 0.6667, 0.2307], ["Si", 0.8333, 0.1667, 0.2307], ["C", 0.1667, 0.6667, 0.2452], ["C", 0.3333, 0.0, 0.2452], ["C", 0.1667, 0.1667, 0.2452], ["C", 0.3333, 0.5, 0.2452], ["C", 0.5, 0.8333, 0.2452], ["C", 0.5, 0.3333, 0.2452], ["C", 0.6667, 0.6667, 0.2452], ["C", 0.8333, 0.0, 0.2452], ["C", 0.6667, 0.1667, 0.2452], ["C", 0.8333, 0.5, 0.2452], ["C", 0.0, 0.8333, 0.2452], ["C", 0.0, 0.3333, 0.2452], ["H", 0.1667, 0.6667, 0.2697], ["H", 0.3333, 0.0, 0.2697], ["H", 0.1667, 0.1667, 0.2697], ["H", 0.3333, 0.5, 0.2697], ["H", 0.5, 0.8333, 0.2697], ["H", 0.5, 0.3333, 0.2697], ["H", 0.6667, 0.6667, 0.2697], ["H", 0.8333, 0.0, 0.2697], ["H", 0.6667, 0.1667, 0.2697], ["H", 0.8333, 0.5, 0.2697], ["H", 0.0, 0.8333, 0.2697], ["H", 0.0, 0.3333, 0.2697], ["Be", 0.1971, 0.2214, 0.8071], ["O", 0.8996, 0.4562, 0.7613], ["O", 0.8051, 0.6241, 0.8576], ["Be", 0.0014, 0.9352, 0.8944], ["Be", 0.2425, 0.1892, 0.7272], ["O", 0.0023, 0.0167, 0.6662], ["O", 0.7709, 0.1694, 0.8097], ["Al", 0.674, 0.2594, 0.8203], ["O", 0.9703, 0.2471, 0.7679], ["Be", 0.323, 0.5194, 0.8282], ["O", 0.4334, 0.6826, 0.8231], ["Be", 0.8779, 0.7956, 0.9436], ["Al", 0.8414, 0.2809, 0.7484], ["O", 0.2224, 0.4877, 0.856], ["O", 0.141, 0.638, 0.7163], ["O", 0.8567, 0.1847, 0.6652], ["Al", 0.9785, 0.6563, 0.8475], ["O", 0.0451, 0.5135, 0.963], ["O", 0.1712, 0.2354, 0.8759], ["Be", 0.7529, 0.9285, 0.8605], ["O", 0.8623, 0.5705, 0.7121], ["Be", 0.2368, 0.3789, 0.7008], ["Be", 0.2307, 0.009, 0.6835], ["Be", 0.4684, 0.4995, 0.7271], ["O", 0.6338, 0.785, 0.6656], ["O", 0.0301, 0.1537, 0.8193], ["Be", 0.2784, 0.1947, 0.8905], ["O", 0.5076, 0.4803, 0.6636], ["Al", 0.2584, 0.4193, 0.8907], ["Be", 0.3835, 0.1672, 0.8367], ["O", 0.6791, 0.1114, 0.7463], ["O", 0.2295, 0.1021, 0.824], ["Be", 0.2629, 0.8848, 0.8457], ["O", 0.5164, 0.9996, 0.9641], ["O", 0.7145, 0.8995, 0.825], ["O", 0.541, 0.994, 0.6663], ["Be", 0.5002, 0.8243, 0.948], ["Be", 0.1033, 0.4246, 0.9457], ["Al", 0.9464, 0.1119, 0.6899], ["Be", 0.5103, 0.9777, 0.7507], ["Al", 0.6547, 0.1674, 0.9486], ["O", 0.5038, 0.8321, 0.9121], ["O", 0.771, 0.9511, 0.7723], ["O", 0.9446, 0.9877, 0.8657], ["Be", 0.802, 0.8802, 0.7986], ["Al", 0.3084, 0.6703, 0.7315], ["O", 0.9364, 0.8653, 0.8036], ["Be", 0.4012, 0.7691, 0.7987], ["Be", 0.926, 0.1918, 0.8008], ["O", 0.4191, 0.2274, 0.8705], ["Al", 0.5281, 0.9805, 0.8903], ["O", 0.3257, 0.5212, 0.7218], ["O", 0.3407, 0.1649, 0.6649], ["O", 0.0965, 0.8269, 0.762], ["O", 0.2836, 0.1409, 0.9634], ["Be", 0.2011, 0.728, 0.9472], ["Be", 0.7127, 0.5561, 0.8285], ["Be", 0.744, 0.0056, 0.7425], ["Al", 0.158, 0.7353, 0.7855], ["O", 0.8117, 0.647, 0.9619], ["O", 0.519, 0.4838, 0.9607], ["O", 0.7766, 0.991, 0.7088], ["O", 0.817, 0.1816, 0.9618], ["Be", 0.4184, 0.3239, 0.6794], ["O", 0.3018, 0.6765, 0.6657], ["Be", 0.5305, 0.7171, 0.8957], ["O", 0.4399, 0.5555, 0.9016], ["Be", 0.208, 0.8786, 0.8945], ["O", 0.9501, 0.2683, 0.8624], ["O", 0.3108, 0.3884, 0.8109], ["Be", 0.6462, 0.6332, 0.6788], ["Be", 0.77, 0.7105, 0.8816], ["O", 0.1825, 0.3441, 0.6667], ["Be", 0.4793, 0.4569, 0.9215], ["O", 0.9009, 0.3466, 0.7116], ["O", 0.0919, 0.2133, 0.7171], ["Be", 0.0282, 0.1779, 0.8576], ["Be", 0.4186, 0.9992, 0.7946], ["Al", 0.0473, 0.9811, 0.8323], ["O", 0.5844, 0.1485, 0.9118], ["O", 0.1703, 0.8446, 0.9637], ["O", 0.1017, 0.8446, 0.8564], ["O", 0.1733, 0.7362, 0.913], ["O", 0.497, 0.4859, 0.7628], ["O", 0.0019, 0.5528, 0.6634], ["Be", 0.9669, 0.5208, 0.725], ["Be", 0.2567, 0.2614, 0.9488], ["O", 0.6951, 0.0323, 0.8724], ["Be", 0.8215, 0.2969, 0.6815], ["O", 0.7049, 0.284, 0.8608], ["O", 0.8758, 0.7958, 0.9088], ["O", 0.3347, 0.711, 0.9626], ["O", 0.3256, 0.3101, 0.9184], ["Be", 0.6664, 0.4776, 0.9478], ["O", 0.7952, 0.6445, 0.6629], ["O", 0.3775, 0.9997, 0.7596], ["Be", 0.1174, 0.5883, 0.8985], ["O", 0.9959, 0.635, 0.8076], ["O", 0.6442, 0.6332, 0.8131], ["O", 0.5221, 0.9269, 0.7886], ["O", 0.1413, 0.464, 0.9126], ["O", 0.2162, 0.0365, 0.7177], ["O", 0.665, 0.3314, 0.9636], ["O", 0.1626, 0.9952, 0.9094], ["Be", 0.6363, 0.5835, 0.7794], ["O", 0.3694, 0.3293, 0.7113], ["O", 0.3572, 0.9356, 0.8746], ["O", 0.1818, 0.857, 0.6669], ["O", 0.6308, 0.8153, 0.9627], ["O", 0.7237, 0.4374, 0.8092], ["O", 0.6309, 0.6077, 0.7139], ["O", 0.7269, 0.3562, 0.6654], ["O", 0.9933, 0.9519, 0.9608], ["Al", 0.5931, 0.8971, 0.6911], ["Be", 0.8533, 0.5271, 0.7852], ["Be", 0.3557, 0.3855, 0.7777], ["Be", 0.7871, 0.1949, 0.8643], ["Al", 0.5884, 0.2925, 0.8888], ["Be", 0.9466, 0.7825, 0.7753], ["O", 0.4878, 0.1423, 0.8163], ["O", 0.1617, 0.3255, 0.9626], ["Be", 0.0585, 0.429, 0.8595], ["Be", 0.6818, 0.9928, 0.7988], ["Be", 0.2302, 0.9553, 0.7451], ["O", 0.6572, 0.7591, 0.8723], ["Be", 0.5935, 0.7296, 0.8304], ["Be", 0.1588, 0.9821, 0.9472], ["Be", 0.159, 0.6665, 0.6805], ["O", 0.2224, 0.2345, 0.7657], ["O", 0.7971, 0.6434, 0.7653], ["O", 0.2869, 0.8517, 0.8135], ["O", 0.4782, 0.8436, 0.7248], ["Be", 0.7632, 0.6087, 0.7286], ["O", 0.0266, 0.5502, 0.8689], ["Be", 0.0889, 0.2376, 0.7517], ["O", 0.2784, 0.6794, 0.7724], ["O", 0.6218, 0.4413, 0.913], ["Be", 0.8488, 0.5423, 0.6777]]}, "definitions": "The barrier for holes is the channel's valence edge less the insulator's, and that for electrons is the insulator's conduction edge less the channel's. By our own rule, the glass's valence edge passes over one filled level for every 20 anions, which in oxides usually puts it 0.2 to 0.7 eV under the highest, and with nitrogen can put it further. Its conduction edge passes over up to as many empty levels that are spread over fewer than ten atoms.", "run_times": ["r²SCAN and HSE06 on the channel's crystal (8 atoms): 8 s on 16 vCPUs (Intel Xeon).", "melt, quench and vibrations of the glass with PET-MAD, 6 runs (147 atoms): 2,526 to 6,368 s each on 4 vCPUs (AMD EPYC).", "r²SCAN relaxation of the glass in the DFT code, 6 runs (147 atoms): 114 to 233 s each on 16 vCPUs (AMD EPYC).", "levels of the glass in the DFT code, once with HSE06 and twice with dielectric-dependent PBE0, 6 runs (147 atoms): 139 to 283 s each on 16 vCPUs (AMD EPYC, Intel Xeon).", "melt and quench of the insulator on the channel with PET-MAD, 10 runs (306 atoms): 818 to 2,389 s each on 16 vCPUs (AMD EPYC, Intel Xeon).", "r²SCAN relaxation of the stack in the DFT code, 10 runs (402 atoms): 170 to 422 s each on 16 vCPUs (AMD EPYC, Intel Xeon)."]}